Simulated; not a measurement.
{"formula": "Cs4LiPu3O12", "space_group": "Fmm2", "property": "relaxed structure and formation energy", "method": {"name": "r²SCAN", "program": "dft", "known_error": "On compounds of Pa to Cm in our tests, with or without rVV10, it missed over 50 measured formation enthalpies by 0.07 to 0.08 eV per atom and 147 volumes by 2.2% on average."}, "notes": ["A learned potential took the relaxation's first steps, and DFT finished it. No distortion of lower symmetry was looked for, except any that an order of spins or orbitals brings, so the crystal may be unstable against one.", "The values with spin–orbit coupling rest on a further run, with no atom moved and the spins started along c. All the others leave it out. With Pa to Cm we haven't tested the coupling's effect on the formation energy against measurement, and it can differ much between functionals and between programs.", "The hull is built from a list of measured and predicted phases of these elements, in the same method. Most of those were relaxed by a learned potential and then loosely by DFT, which in a few left the potential's cell as it was.", "In our tests the cohesive energies of Th to Cm missed by up to 1 eV per atom.", "The density takes Pu's mass number as 244.", "A label such as Cs1 counts that element's sites, in the structure's order.", "The formation energy is relative to bcc Cs, bcc Li, distorted δ-Pu (not its usual form, antiferromagnetic in r²SCAN, unlike the real metal) and O₂ molecules.", "Our list of phases has no other structure of this formula, so none was compared.", "A partly filled 5f shell has several states in r²SCAN, and a calculation can end in one that is up to 0.1 eV per atom above the lowest, with another gap and another ranking of the magnetic orders. An order of the 5f electrons can distort a crystal far more here than it really does: in our tests it strained a cubic one by 3.5%.", "The moments on plutonium are the spins alone, without the orbital moment, which opposes the spin and is usually as large or larger. The real moments on plutonium, and their order, may be quite different, or they may vanish.", "Plutonium has no stable isotope, so this crystal is radioactive.", "Its gap is called direct or indirect in the zone of the magnetic cell, which is twice as large as the crystal's primitive cell and folds its bands. r²SCAN puts the filled 5f levels of plutonium too high and the empty ones too low, so the real gap may be much wider than r²SCAN's, as it was by 1.5 to 2 eV in our tests of three dioxides.", "Its band edges weren't searched for again with spin–orbit coupling, so its gap with that may be too wide. Its two gaps alone don't show whether spin–orbit coupling has inverted the bands.", "With spin–orbit coupling a gap in r²SCAN is usually too narrow, unless the bands are inverted, so it needn't be nearer the real one than the gap without.", "r²SCAN can choose the wrong magnetic order, or give one to a crystal that really has none."], "caution": "Some of these results are doubtful; see the notes after them.", "structure": {"cell": {"a": 8.787, "b": 12.532, "c": 12.663}, "sites": [["Cs", "8b", 0.25, 0.25, 0], ["Cs", "8d", 0.2364, 0, 0.2355], ["Li", "4a", 0, 0, 0.9299], ["Pu", "4a", 0, 0, 0.4916], ["Pu", "8c", 0, 0.2434, 0.7506], ["O", "8b", 0.25, 0.25, 0.2504], ["O", "8c", 0, 0.1307, 0.6357], ["O", "8c", 0, 0.1353, 0.855], ["O", "8c", 0, 0.1405, 0.3632], ["O", "8c", 0, 0.1533, 0.1477], ["O", "8d", 0.2085, 0, 0.4899]], "relaxed_in": "r²SCAN", "before_relaxation": {"source": "a calculated one from the Alexandria database", "space_group": "Im-3m", "cell": {"a": 8.854}, "sites": [["Cs", "8c", 0.25, 0.25, 0.25], ["Li", "2a", 0, 0, 0], ["Pu", "6b", 0, 0.5, 0.5], ["O", "12d", 0.25, 0, 0.5], ["O", "12e", 0.2875, 0, 0]]}}, "values": {"formation_energy_eV_per_atom": -2.43, "energy_above_hull_meV_per_atom": 35, "cohesive_energy_eV_per_atom": 4.84, "band_gap_eV": 0.89, "gap_is_direct": true, "least_direct_gap_eV": 0.89, "density_g_per_cm3": 6.97, "volume_Å3_per_atom": 17.43, "magnetic_order": "antiferromagnetic", "kind_of_order_is_decided_in_this_method": false, "net_moment_μB_per_formula_unit": 0.0, "formation_energy_with_spin_orbit_eV_per_atom": -2.495, "band_gap_with_spin_orbit_eV": 0.28, "dimensions_of_bonding": 3, "is_polar": true, "nearest_neighbours_Å": {"Pu–O": 1.83, "Li–O": 1.94, "Cs–O": 3.04}, "neighbours": {"Cs1 and Cs2": "12 O at 3.04 to 3.24 Å [CsO₁₂ cuboctahedron]", "Li": "4 O (2 at 1.94 and 2 at 2.67 Å, the nearest two 122° apart) [LiO₄, with angles of 98, 122 and 147°]", "Pu1": "6 O (2 at 1.83, 2 at 2.40 and 2 at 2.45 Å, the nearest two 179° apart) [PuO₆ octahedron, uneven bonds, angles 84 to 95°]", "Pu2": "6 O at 1.84 to 2.20 Å [PuO₆ octahedron, uneven bonds]", "O1": "2 Pu at 2.20 Å (180° apart) and 4 Cs (2 at 3.14, 1 at 3.16 and 1 at 3.17 Å)", "O2 and O4": "2 Pu (1 at 2.03 to 2.04 and 1 at 2.40 to 2.45 Å) (178° apart) and 4 Cs at 3.11 to 3.17 Å", "O3": "1 Pu at 1.89 Å, 1 Li at 1.94 Å and 4 Cs (2 at 3.20 and 2 at 3.24 Å)", "O5": "1 Pu at 1.84 Å and 4 Cs (2 at 3.04 and 2 at 3.13 Å)", "O6": "1 Pu at 1.83 Å, 1 Li at 2.67 Å and 4 Cs (1 at 3.15, 2 at 3.16 and 1 at 3.23 Å)"}, "shortest_distances_of_other_pairs_Å": {"Cs–Li": 3.38, "Li–Pu": 3.8, "Cs–Pu": 3.83}, "lowest_mixture_of_other_formulas": [{"formula": "Cs2PuO4", "space_group": "I4/mmm", "share_of_atoms": 0.42, "formation_energy_eV_per_atom": -2.454, "structure_is_from": "the Materials Project"}, {"formula": "CsPuO4", "space_group": "P2_1/c", "share_of_atoms": 0.24, "formation_energy_eV_per_atom": -2.418, "structure_is_by_analogy": true}, {"formula": "Cs2Pu2O7", "space_group": "C2/m", "share_of_atoms": 0.22, "formation_energy_eV_per_atom": -2.598, "structure_is_by_analogy": true}, {"formula": "Li5PuO6", "space_group": "C2/m", "share_of_atoms": 0.12, "formation_energy_eV_per_atom": -2.358, "structure_is_from": "Alexandria"}], "energy_above_that_mixture_meV_per_atom": 35}, "notes_on_the_results": {"notes": ["The crystal's relaxation began in space group Im-3m with 20 atoms in the primitive cell, and didn't keep that symmetry.", "Through its 4 O, Li shares corners with 4 Pu. Through its 6 O, Pu1 shares corners with 2 Li and 4 Pu (Pu–O–Pu 178°). Through its 6 O, Pu2 shares corners with 1 Li and 4 Pu (Pu–O–Pu 178 to 180°). That count leaves out Cs.", "The magnetic order is undecided, since a start with parallel spins from this structure ends lower.", "Against the structure on which the magnetic orders were first compared, the lowest one's relaxation strains the crystal by up to 1.9% and shifts atoms by up to 0.80 Å.", "Relaxed from the crystal's structure, a start with parallel spins ends as low or lower, so the magnetic order is in doubt."]}, "run_times": {"relaxation_and_ground_state": ["The learned potential PET-OMat, first guess at the structure, which DFT may not use (20 atoms): 11 s on 4 vCPUs (AMD EPYC).", "r²SCAN single point, 14 runs (20 atoms): from 18 s (4×4×4 k-mesh, light settings) to 4.7 min (4×4×4 k-mesh, spin-polarised, light settings) on 4 vCPUs (Intel Xeon), summing to 22 min.", "r²SCAN single point, 18 runs (spin-polarised): from 16 s (40 atoms, 32 k-points, light settings) to 5.2 min (40 atoms, 128 k-points) on 16 vCPUs (Intel Xeon), summing to 29 min.", "r²SCAN relaxation, 10 runs (spin-polarised): from 54 s (20 atoms, 5×5×5 k-mesh, 5 steps) to 23 min (40 atoms, 32 k-points, 30 steps) on 16 vCPUs (Intel Xeon), summing to 58 min.", "r²SCAN single point with band energies, 3 runs (40 atoms, spin-polarised): from 1.9 min (18 k-points, bands at 10 k-points) to 4.7 min (63 k-points, bands at 58 k-points) on 16 vCPUs (Intel Xeon), summing to 9.2 min.", "r²SCAN+SOC single point with band energies (40 atoms, 18 k-points, bands at 10 k-points): 12 min on 16 vCPUs (Intel Xeon).", "Together these used 30 vCPU-hours."]}}